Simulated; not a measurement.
{"material": "amorphous SiO₂/largely crystalline HfO₂ with an oxide layer of 50% La and 50% Nb, at 10.9×10¹⁴ cations/cm²", "family": "thinner and thicker dipole layers between amorphous silica and largely crystalline hafnia", "design": {"dopant": "La", "codopant": "Nb", "share": 50, "cations": 12}, "added_cations_1e14_per_cm2": {"La": 5.44, "Nb": 5.44}, "method": "Learned potentials made this structure. NEP89 quenched the two films, and PET-MAD relaxed them, and then, with every mass set to 25 u, melted the middle of the stack at 5000 K, held it at 3200 K for 4.5 ps, cooled it to 1400 K in 9 ps and then to 100 K, and relaxed it. r²SCAN at 500 eV (PAW, Γ point, dipole correction) then relaxed it for up to 12 steps, towards 0.12 eV/Å. Atoms tagged 0 stayed where the potentials put them, and those tagged 2 moved as one body. The undoped stacks' and crystalline oxides' values were calculated beforehand in the DFT code, with the same PAW files. A threshold shift is the vacuum step of a blank, which is the same stack with a layer of HfO₂, less this stack's. The blank's layer has as many cations as this one. What HSE06 adds to the blank is taken from a blank with eight. No cell was tested for whether bonds still join the silica to the hafnia.", "check_against_measurements": "At this dose the method failed its check. With La, Al and Y, mean shifts from the blank were 0.37 V off, where predicting no shift gives 0.29, though the three came out in the measured order. From the stack with no layer, which wasn't the check's zero, they were 0.20 V off. The measured values were interpolated or scaled from other doses, and the other elements and quantities are unchecked at this one. Measured with La alone, in other stacks: −55 mV for each 10¹⁴/cm² (Suarez-Segovia et al., IEEE Electron Device Letters), and −0.35 V from a cap of unknown dose (Sato et al., VLSI Symposium 2008). No measured shift was compared for Nb.", "limits": "There is no silicon channel, gate metal or fixed charge, and the layer was put at the interface by hand. The potentials have no explicit long-range electrostatics. PET-MAD's energies favour large dipoles more than r²SCAN's do, so it probably exaggerates differences between layers. The slab's free faces can set its gap. The melt's height is fixed by an assumed volume for each oxide, which the added thickness mostly repeats.", "note": "This is one small glass. Its step scatters from glass to glass by 0.6 to 1.2 V, depending on the layer, so only the mean of many is a prediction. A state's shares are as the DFT code divides it among the atoms, and another division would give other shares.", "zero_of_the_shifts": "The blank only adds HfO₂ to HfO₂, which should shift nothing, yet its vacuum step lies 0.41 ± 0.05 V from that of the stack with no layer, for an unknown cause. So the zero of these shifts is unsure by about that much, and those from the blank were mostly more negative than the measured ones.", "threshold_shift_of_all_cells_V": {"mean": -0.447, "standard_error": 0.075, "cells": 128, "mean_from_the_stack_with_no_layer": -0.037}, "r2SCAN": {"vacuum_step_hafnia_less_silica_eV": -1.45, "slab_gap_eV": 2.827, "highest_filled_state_shares": {"O": 0.95, "Si": 0.0, "Hf": 0.01, "Nb": 0.0, "La": 0.04}, "lowest_empty_state_shares": {"O": 0.33, "Si": 0.01, "Hf": 0.0, "Nb": 0.65, "La": 0.01}, "threshold_shift_V": 0.214, "largest_force_left_eV_per_angstrom": 0.061, "dopants": {"La": {"effective_coordination_number": 5.51, "oxygen_bond_angstrom": 2.429, "share_of_its_oxygens_on_Si": 0.19, "share_of_its_oxygens_on_Hf": 0.48}, "Nb": {"effective_coordination_number": 4.58, "oxygen_bond_angstrom": 1.9, "share_of_its_oxygens_on_Si": 0.38, "share_of_its_oxygens_on_Hf": 0.12}}, "Si_O_Si_bridges": 43, "oxygens_on_one_Si": 10, "O_O_bonds": 0}, "structure_from_the_learned_potentials": {"cell_angstrom": [10.5, 10.5, 31.0], "elements": "O Si O O Si Si O O O O O Si O Si O Si O O Si O O O O Si Si O Si O Si O Si O O O Si Si O O Si O O O Si O Si O Si Si Si O O O Si Si O O O Si O O O O O O O Si O O O O O O O O O Hf Hf O O O O O O O O Hf O O O O O O O Hf O O O O O O Hf Hf O O O O Hf O Hf Hf O O O Hf Hf O O O O Hf O O O Hf O Hf O O O Hf Hf Hf O Hf O Hf O Hf Hf Hf Hf O O Hf Nb O O La O Nb O O O O Nb La La O O O O La O Nb O O La O O O La Nb O O Nb O O O O O", "tags": "100000110010011000101101101111001010101110010001001100001110001000001010212211122222122112221212211112211111122111121221112122222222221111221111111111111111111111111111111111111111", "positions_angstrom": [[8.252, 9.511, 9.57], [5.124, 1.172, 6.159], [5.323, 3.706, 8.497], [8.865, 1.651, 5.862], [7.66, 2.62, 6.38], [10.136, 1.412, 6.832], [7.625, 2.549, 12.487], [3.987, 0.321, 10.344], [8.237, 4.099, 6.128], [4.528, 6.225, 8.503], [10.15, 9.152, 11.683], [8.641, 9.618, 7.988], [7.549, 8.554, 5.137], [2.557, 10.455, 13.757], [2.992, 2.716, 11.89], [0.167, 6.698, 8.523], [8.772, 8.165, 7.286], [3.753, 8.69, 8.964], [2.973, 10.021, 9.346], [9.89, 0.076, 7.71], [3.221, 6.493, 14.08], [5.163, 1.3, 12.481], [0.75, 8.021, 7.726], [9.679, 7.61, 11.458], [0.702, 10.304, 11.244], [2.434, 0.303, 8.022], [7.156, 8.736, 10.516], [8.032, 7.682, 11.398], [2.301, 3.886, 11.01], [3.33, 4.425, 9.905], [5.025, 7.752, 8.547], [9.002, 6.321, 5.318], [6.406, 2.044, 10.237], [10.246, 2.674, 7.86], [7.535, 3.017, 10.944], [6.013, 2.256, 8.693], [1.4, 0.275, 12.655], [3.163, 4.462, 7.099], [10.346, 2.475, 9.581], [1.207, 8.316, 18.332], [6.181, 9.675, 11.405], [3.552, 1.296, 5.778], [1.809, 5.321, 6.797], [3.797, 9.699, 12.857], [9.44, 5.14, 6.346], [1.423, 5.681, 8.35], [2.34, 0.419, 6.412], [2.337, 5.244, 13.688], [8.935, 7.883, 5.678], [7.305, 10.165, 7.264], [1.753, 9.553, 10.281], [8.941, 2.919, 10.19], [4.047, 4.688, 8.491], [1.264, 8.144, 6.177], [5.156, 1.198, 7.796], [0.493, 4.634, 6.077], [6.222, 7.822, 9.595], [4.789, 10.461, 11.711], [0.133, 1.021, 10.317], [9.471, 5.82, 7.824], [0.996, 1.225, 6.007], [10.416, 8.448, 5.274], [9.955, 6.636, 12.706], [2.024, 6.709, 5.931], [6.22, 2.295, 5.668], [6.49, 9.203, 6.216], [7.465, 2.416, 7.985], [5.609, 8.139, 7.071], [10.274, 7.061, 10.041], [2.268, 9.375, 5.89], [0.991, 3.439, 10.169], [5.518, 10.246, 5.481], [4.49, 5.127, 25.813], [0.142, 3.438, 20.083], [6.974, 10.376, 24.046], [8.449, 3.376, 25.432], [1.425, 8.437, 20.401], [3.177, 8.962, 21.314], [5.526, 9.497, 16.959], [1.725, 3.373, 24.047], [4.492, 8.625, 25.81], [6.972, 3.377, 24.05], [9.697, 3.385, 23.845], [4.493, 1.626, 25.81], [0.309, 1.658, 22.232], [5.86, 5.127, 24.34], [4.45, 10.378, 23.853], [2.832, 3.959, 20.521], [5.306, 5.233, 21.977], [1.725, 6.873, 24.049], [2.05, 1.621, 25.86], [9.744, 1.628, 25.799], [8.322, 1.636, 21.855], [0.611, 5.124, 24.332], [0.542, 10.239, 20.253], [7.304, 8.628, 25.861], [2.049, 5.121, 25.862], [0.119, 0.61, 17.445], [0.396, 8.524, 22.201], [5.548, 3.305, 20.155], [9.517, 3.303, 21.718], [0.614, 8.622, 24.329], [4.446, 6.878, 23.854], [8.253, 4.958, 22.021], [0.32, 5.139, 22.159], [6.576, 7.265, 15.843], [6.931, 1.611, 20.378], [5.669, 1.654, 22.192], [7.049, 8.757, 20.401], [0.615, 1.622, 24.329], [7.305, 1.625, 25.86], [7.822, 6.824, 20.5], [6.901, 5.398, 18.448], [9.636, 10.473, 21.682], [4.232, 3.219, 21.646], [2.05, 8.624, 25.86], [9.931, 8.785, 16.536], [6.974, 6.876, 24.05], [1.727, 10.374, 24.044], [1.273, 5.13, 20.215], [5.15, 3.658, 17.061], [5.392, 7.351, 19.904], [9.743, 5.129, 25.806], [9.33, 6.841, 21.846], [9.745, 8.625, 25.801], [8.45, 6.874, 25.433], [4.445, 3.382, 23.855], [9.697, 6.877, 23.845], [7.303, 5.126, 25.863], [3.195, 3.372, 25.439], [8.451, 10.375, 25.43], [5.862, 1.626, 24.338], [9.7, 10.377, 23.845], [3.197, 10.372, 25.436], [7.649, 8.374, 18.449], [6.864, 5.047, 20.526], [3.241, 1.462, 21.25], [4.339, 7.121, 21.569], [3.197, 6.872, 25.439], [5.863, 8.627, 24.338], [4.414, 10.45, 21.755], [2.811, 2.663, 17.645], [7.989, 3.412, 19.924], [5.834, 7.571, 17.576], [9.618, 5.391, 14.212], [5.783, 2.648, 14.642], [3.061, 3.929, 14.389], [2.906, 4.853, 16.802], [2.578, 6.641, 20.775], [7.746, 2.581, 14.426], [1.009, 5.34, 14.632], [7.118, 4.596, 10.788], [7.622, 5.298, 13.648], [2.094, 9.591, 15.072], [1.158, 9.674, 16.938], [4.787, 7.93, 14.641], [4.387, 1.169, 16.858], [5.68, 10.4, 20.209], [9.462, 3.511, 14.182], [3.295, 1.244, 14.442], [4.118, 6.79, 16.954], [8.234, 10.333, 17.245], [8.055, 0.941, 15.041], [6.792, 3.594, 17.747], [10.485, 6.897, 20.193], [1.948, 5.037, 12.12], [1.632, 1.737, 19.334], [8.253, 10.498, 19.958], [5.651, 8.64, 22.199], [1.128, 5.377, 18.246], [9.661, 6.89, 17.866], [4.273, 2.711, 13.392], [6.741, 1.678, 18.218], [5.587, 7.144, 12.506], [6.408, 5.559, 12.306], [5.062, 4.341, 12.657], [8.413, 8.767, 21.904], [7.861, 3.454, 16.276], [9.195, 5.981, 15.817], [2.669, 10.453, 17.845]]}, "structure_after_r2SCAN": {"cell_angstrom": [10.5, 10.5, 31.0], "elements": "O Si O O Si Si O O O O O Si O Si O Si O O Si O O O O Si Si O Si O Si O Si O O O Si Si O O Si O O O Si O Si O Si Si Si O O O Si Si O O O Si O O O O O O O Si O O O O O O O O O Hf Hf O O O O O O O O Hf O O O O O O O Hf O O O O O O Hf Hf O O O O Hf O Hf Hf O O O Hf Hf O O O O Hf O O O Hf O Hf O O O Hf Hf Hf O Hf O Hf O Hf Hf Hf Hf O O Hf Nb O O La O Nb O O O O Nb La La O O O O La O Nb O O La O O O La Nb O O Nb O O O O O", "tags": "100000110010011000101101101111001010101110010001001100001110001000001010212211122222122112221212211112211111122111121221112122222222221111221111111111111111111111111111111111111111", "positions_angstrom": [[8.243, 9.546, 9.564], [5.124, 1.172, 6.159], [5.323, 3.706, 8.497], [8.865, 1.651, 5.862], [7.66, 2.62, 6.38], [10.136, 1.412, 6.832], [7.619, 2.824, 12.401], [4.036, 0.41, 10.259], [8.237, 4.099, 6.128], [4.528, 6.225, 8.503], [10.14, 9.255, 11.634], [8.641, 9.618, 7.988], [7.549, 8.554, 5.137], [2.53, 10.695, 13.642], [3.002, 2.784, 11.833], [0.167, 6.698, 8.523], [8.772, 8.165, 7.286], [3.753, 8.69, 8.964], [3.001, 10.046, 9.339], [9.89, 0.076, 7.71], [3.225, 6.65, 13.962], [5.215, 1.446, 12.427], [0.75, 8.021, 7.726], [9.678, 7.72, 11.412], [0.678, 10.415, 11.192], [2.434, 0.303, 8.022], [7.133, 8.799, 10.51], [8.026, 7.748, 11.385], [2.286, 3.938, 10.973], [3.328, 4.467, 9.889], [5.025, 7.752, 8.547], [9.002, 6.321, 5.318], [6.446, 2.121, 10.229], [10.246, 2.674, 7.86], [7.529, 3.206, 10.843], [6.013, 2.256, 8.693], [1.351, 0.491, 12.565], [3.163, 4.462, 7.099], [10.325, 2.541, 9.555], [1.149, 8.901, 18.109], [6.181, 9.781, 11.376], [3.552, 1.296, 5.778], [1.809, 5.321, 6.797], [3.751, 9.902, 12.759], [9.44, 5.14, 6.346], [1.423, 5.681, 8.35], [2.34, 0.419, 6.412], [2.344, 5.394, 13.573], [8.935, 7.883, 5.678], [7.305, 10.165, 7.264], [1.775, 9.651, 10.292], [8.954, 3.1, 10.136], [4.047, 4.688, 8.491], [1.264, 8.144, 6.177], [5.156, 1.198, 7.796], [0.493, 4.634, 6.077], [6.216, 7.861, 9.598], [4.811, 10.622, 11.656], [0.042, 1.074, 10.255], [9.471, 5.82, 7.824], [0.996, 1.225, 6.007], [10.416, 8.448, 5.274], [10.002, 6.771, 12.653], [2.024, 6.709, 5.931], [6.22, 2.295, 5.668], [6.49, 9.203, 6.216], [7.465, 2.416, 7.985], [5.609, 8.139, 7.071], [10.256, 7.118, 10.016], [2.268, 9.375, 5.89], [1.001, 3.462, 10.132], [5.518, 10.246, 5.481], [4.396, 5.845, 25.545], [0.048, 4.132, 19.833], [6.881, 11.094, 23.778], [8.356, 4.094, 25.164], [1.355, 9.112, 20.149], [3.115, 9.652, 21.025], [5.426, 10.044, 16.715], [1.631, 4.091, 23.779], [4.399, 9.343, 25.542], [6.878, 4.095, 23.782], [9.603, 4.103, 23.577], [4.399, 2.344, 25.542], [0.236, 2.362, 21.962], [5.766, 5.845, 24.072], [4.356, 11.096, 23.585], [2.763, 4.663, 20.234], [5.222, 5.928, 21.738], [1.631, 7.591, 23.781], [1.956, 2.339, 25.592], [9.651, 2.346, 25.531], [8.244, 2.329, 21.633], [0.518, 5.842, 24.064], [0.457, 10.908, 19.981], [7.21, 9.345, 25.593], [1.956, 5.839, 25.594], [0.094, 1.239, 17.17], [0.324, 9.232, 21.942], [5.471, 4.022, 19.88], [9.42, 4.003, 21.457], [0.521, 9.34, 24.061], [4.352, 7.596, 23.586], [8.159, 5.665, 21.775], [0.232, 5.84, 21.906], [6.57, 7.728, 15.728], [6.843, 2.304, 20.167], [5.579, 2.362, 21.927], [6.978, 9.452, 20.184], [0.521, 2.34, 24.061], [7.212, 2.343, 25.592], [7.766, 7.523, 20.246], [6.893, 6.056, 18.205], [9.571, 11.171, 21.422], [4.149, 3.928, 21.357], [1.956, 9.342, 25.592], [9.841, 9.394, 16.37], [6.88, 7.594, 23.782], [1.634, 11.092, 23.776], [1.189, 5.814, 19.959], [5.136, 4.349, 16.797], [5.333, 7.952, 19.678], [9.649, 5.846, 25.538], [9.258, 7.531, 21.585], [9.651, 9.343, 25.533], [8.357, 7.592, 25.165], [4.351, 4.1, 23.587], [9.604, 7.595, 23.576], [7.209, 5.844, 25.595], [3.102, 4.09, 25.171], [8.357, 11.093, 25.162], [5.768, 2.344, 24.07], [9.607, 11.095, 23.576], [3.103, 11.09, 25.168], [7.562, 9.065, 18.242], [6.779, 5.764, 20.283], [3.188, 2.162, 20.924], [4.246, 7.812, 21.328], [3.103, 7.59, 25.171], [5.769, 9.345, 24.07], [4.321, 11.152, 21.484], [2.814, 3.252, 17.439], [7.905, 4.09, 19.711], [5.771, 8.182, 17.41], [9.641, 5.591, 14.163], [5.762, 2.863, 14.599], [3.082, 4.1, 14.273], [2.834, 5.418, 16.601], [2.489, 7.323, 20.56], [7.758, 2.907, 14.311], [1.037, 5.532, 14.547], [7.084, 4.766, 10.634], [7.644, 5.441, 13.565], [2.016, 9.853, 14.936], [1.105, 10.233, 16.734], [4.765, 8.196, 14.483], [4.396, 1.683, 16.701], [5.597, 11.079, 19.956], [9.533, 3.71, 14.124], [3.279, 1.466, 14.324], [4.069, 7.388, 16.742], [8.258, 11.016, 17.119], [8.084, 1.256, 14.855], [6.734, 4.226, 17.54], [10.411, 7.576, 19.942], [1.918, 5.129, 12.029], [1.527, 2.412, 19.044], [8.175, 11.195, 19.748], [5.569, 9.34, 21.937], [1.053, 6.016, 18.002], [9.518, 7.507, 17.641], [4.316, 2.905, 13.298], [6.617, 2.315, 18.046], [5.589, 7.284, 12.391], [6.446, 5.729, 12.192], [5.086, 4.514, 12.52], [8.342, 9.462, 21.668], [7.828, 3.839, 16.116], [9.223, 6.275, 15.733], [2.594, 11.022, 17.644]]}, "run_times": ["melt and quench of 2 cells with the learned potential PET-MAD, 64 runs (180 atoms): 2,250 to 5,180 s each on 4 vCPUs (AMD EPYC, Intel Xeon).", "r²SCAN relaxation, 128 runs (180 atoms): 137 to 967 s each on 16 vCPUs (AMD EPYC, Intel Xeon).", "HSE06 single point, 4 runs (180 atoms): 591 to 1,078 s each on 16 vCPUs (AMD EPYC, Intel Xeon)."]}